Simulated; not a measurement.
{"formula": "MnIr4Al5", "space_group": "P4/mmm", "property": "relaxed structure and formation energy", "method": {"name": "r²SCAN", "program": "our DFT code", "known_error": "On magnetic metals in our tests, it missed measured formation enthalpies by 0.08 eV per atom and volumes by 2% on average. Its competing phases and elements may have used any of our builds. Put on one zero, their energies agreed within 0.13 meV per atom in nine of ten, but about one magnetic run in fifty ended in another state."}, "notes": ["A learned potential took the relaxation's first steps, and DFT finished it. No distortion of lower symmetry was looked for, except any that an order of spins or orbitals brings, so the crystal may be unstable against one.", "The values with spin–orbit coupling rest on a further run, with no atom moved and the spins started along c. All the others leave it out. In our tests on six compounds, our DFT code and VASP differed by 0.01 eV per atom on average in the coupling's effect on the formation energy.", "The hull is built from a list of measured and predicted phases of these elements, in the same method. Most of those were relaxed by a learned potential and then loosely by DFT, which in a few left the potential's cell as it was.", "In our tests the cohesive energies of 22 transition metals missed by 0.4 eV per atom on average, and a compound carries its elements' errors in proportion.", "The states at the Fermi level are averaged over about 0.1 eV.", "A label such as Ir1 counts that element's sites, in the structure's order.", "The formation energy is relative to antiferromagnetic δ-Mn (lower in r²SCAN than its usual form), fcc Ir and fcc Al.", "Our list of phases has no other structure of this formula, so none was compared.", "r²SCAN can give a metal moments that are too large, or that the real one lacks, and can choose the wrong order."], "values": {"formation_energy_eV_per_atom": -0.888, "energy_above_hull_meV_per_atom": 35, "cohesive_energy_eV_per_atom": 5.86, "band_gap_eV": 0.0, "states_at_fermi_level_per_eV_per_atom": 0.18, "unenhanced_sommerfeld_coefficient_mJ_per_K2_per_mol_of_atoms": 0.42, "density_g_per_cm3": 11.79, "volume_Å3_per_atom": 13.51, "magnetic_order": "antiferromagnetic", "kind_of_order_is_decided_in_this_method": true, "net_moment_μB_per_formula_unit": 0.0, "formation_energy_with_spin_orbit_eV_per_atom": -0.865, "band_gap_with_spin_orbit_eV": 0.0, "states_at_fermi_level_with_spin_orbit_per_eV_per_atom": 0.18, "dimensions_of_bonding": 3, "is_polar": false, "nearest_neighbours_Å": {"Ir–Al": 2.57, "Mn–Al": 2.64}, "neighbours": {"Mn": "8 Al at 2.64 Å and 4 Mn at 2.95 Å", "Ir1": "8 Al (4 at 2.57 and 4 at 2.61 Å) and 5 Ir (4 at 2.95 and 1 at 3.06 Å)", "Ir2": "8 Al (4 at 2.58 and 4 at 2.60 Å) and 6 Ir (4 at 2.95, 1 at 3.03 and 1 at 3.06 Å)", "Al1": "8 Ir at 2.58 Å and 4 Al at 2.95 Å", "Al2": "4 Ir at 2.61 Å, 4 Mn at 2.64 Å and 4 Al at 2.95 Å", "Al3": "8 Ir (4 at 2.57 and 4 at 2.60 Å) and 4 Al at 2.95 Å"}, "shortest_distances_of_other_pairs_Å": {"Mn–Ir": 3.19}, "lowest_mixture_of_other_formulas": [{"formula": "IrAl", "space_group": "Pm-3m", "share_of_atoms": 0.543, "formation_energy_eV_per_atom": -1.037, "structure_is_from": "the Materials Project"}, {"formula": "MnIr2Al4", "space_group": "R-3m", "share_of_atoms": 0.4, "formation_energy_eV_per_atom": -0.848, "structure_is_from": "Alexandria"}, {"formula": "Mn3Ir", "space_group": "Pm-3m", "share_of_atoms": 0.057, "formation_energy_eV_per_atom": -0.363, "structure_is_by_analogy": true}], "energy_above_that_mixture_meV_per_atom": 35}, "structure": {"cell": {"a": 2.949, "c": 15.527}, "sites": [["Mn", "1a", 0, 0, 0], ["Ir", "2g", 0, 0, 0.2054], ["Ir", "2g", 0, 0, 0.4023], ["Al", "1d", 0.5, 0.5, 0.5], ["Al", "2h", 0.5, 0.5, 0.1047], ["Al", "2h", 0.5, 0.5, 0.3026]], "relaxed_in": "r²SCAN", "before_relaxation": {"source": "a calculated one from the Alexandria database", "space_group": "P4/mmm", "cell": {"a": 2.992, "c": 15.054}, "sites": [["Mn", "1a", 0, 0, 0], ["Ir", "2g", 0, 0, 0.197], ["Ir", "2g", 0, 0, 0.3991], ["Al", "1d", 0.5, 0.5, 0.5], ["Al", "2h", 0.5, 0.5, 0.0923], ["Al", "2h", 0.5, 0.5, 0.2962]]}}, "notes_on_the_results": {"notes": ["The relaxed crystal is itself among the listed phases, one from Alexandria.", "Its electrons could fill whole bands, but these overlap the next by at least 1.56 eV."]}, "run_times": {"relaxation_and_ground_state": ["The learned potential PET-OMat, first guess at the structure, which DFT may not use (10 atoms): 10 s on 4 vCPUs (AMD EPYC).", "Our DFT code, r²SCAN single point, 5 runs (10 atoms, spin-polarised): from 10 s (64 k-points) to 17 s (507 k-points, light settings) on 4 vCPUs (AMD EPYC), summing to 76 s.", "Our DFT code, r²SCAN single point, 9 runs (spin-polarised): from 10 s (10 atoms, 676 k-points) to 49 s (40 atoms, 128 k-points, light settings) on 16 vCPUs (AMD EPYC), summing to 3.8 min.", "Our DFT code, r²SCAN relaxation, 4 runs (spin-polarised): from 14 s (10 atoms, 324 k-points, 7 steps) to 54 s (40 atoms, 80 k-points, 5 steps) on 16 vCPUs (AMD EPYC), summing to 2.3 min.", "Our DFT code, r²SCAN single point (20 atoms, 196 k-points, spin-polarised, light settings): 9 s on 16 vCPUs (AMD EPYC).", "Our DFT code, r²SCAN single point with band energies (20 atoms, 338 k-points, bands at 126 k-points, spin-polarised): 32 s on 16 vCPUs (AMD EPYC).", "Our DFT code, r²SCAN single point with density of states (20 atoms, 98 k-points, 784-point k-mesh for the density of states, spin-polarised): 14 s on 16 vCPUs (AMD EPYC).", "Our DFT code, r²SCAN+SOC single point with density of states (20 atoms, 98 k-points, 784-point k-mesh for the density of states): 73 s on 16 vCPUs (AMD EPYC).", "Together these used 2.3 vCPU-hours."]}}